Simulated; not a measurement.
{"series": "Ga on Li's site in different crystals", "what_changes": "the host, in order of its band gap", "about": "These values are gathered from the members' own records, and the series may have further members that aren't given here. A pair of members is compared in the methods that have both. The methods disagree on it if two put it in opposite orders, each by more than any stated margin, and it's otherwise too close to tell if one is within that margin. Signs are counted likewise. A percentage is null where the mean size is within the margin. Agreement between methods doesn't show that they're right.", "quantities": [{"quantity": "formation energy from the elements at 0 K, with the Fermi level in mid-gap, in eV", "methods_and_checks": ["The guest comes from its element at 0 K, and any atom that it replaces returns to its own, so no compound limits their chemical potentials. The Fermi level is in the middle of HSE06's gap, and each method has its own lowest charge there. The elements have r²SCAN's structures and magnetic orders in each method, but for weak moments and moves worth under 0.05 eV, and any change that r²SCAN found in a larger supercell is added in each. Unless it's noted otherwise, the r²SCAN and rev-vdW-DF2 values are VASP's, shifted by our DFT code's difference from it on single points in r²SCAN. The HSE06 value comes from the same code and supercells as its levels, with no dispersion forces. The rev-vdW-DF2 value comes from single points in VASP on r²SCAN's structures and spins, at each charge within 0.5 eV of the lowest in r²SCAN. HSE06's and rev-vdW-DF2's formation energies haven't been checked against measurements."], "members": [{"member": "LiNbO3 (R3c)", "r²SCAN": -0.46, "HSE06": -0.46, "rev-vdW-DF2": -0.12}, {"member": "LiTaO3 (R3c)", "r²SCAN": 0.15, "HSE06": 0.06, "rev-vdW-DF2": 0.41}], "agreement": {"margin": 0.1, "all methods": {"on_each_member's_sign": {"agree": 1, "disagree": 0, "too_close_to_tell": 1}, "on_each_pair's_order": {"agree": 1, "disagree": 0}}, "HSE06 against r²SCAN": {"on_each_member's_sign": {"agree": 1, "disagree": 0, "too_close_to_tell": 1}, "on_each_pair's_order": {"agree": 1, "disagree": 0}, "mean_difference": -0.045, "mean_absolute_difference_as_percent_of_the_mean_size": 14.8, "mean_absolute_difference_in_changes_between_members_as_percent_of_their_mean_size": 14.8}, "rev-vdW-DF2 against r²SCAN": {"on_each_member's_sign": {"agree": 2, "disagree": 0}, "on_each_pair's_order": {"agree": 1, "disagree": 0}, "mean_difference": 0.3, "mean_absolute_difference_as_percent_of_the_mean_size": 98.4, "mean_absolute_difference_in_changes_between_members_as_percent_of_their_mean_size": 13.1}}}]}